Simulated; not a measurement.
{"formula": "Ce3CuSnS7", "space_group": "P6_3", "property": "effective masses", "method": {"name": "r²SCAN without spin–orbit coupling or phonons, as the bare bands' conductivity masses, averaged over each edge's carriers at 300 K", "program": "The DFT code and BoltzTraP2 26.3.1"}, "notes": ["A carrier's mass is the harmonic mean over directions.", "The distance to the next band is the least at one k-point, among the states within 0.1 eV of the edge.", "A density-of-states mass is that of one band with both spins which would hold as many carriers.", "Spin–orbit coupling on its heavy atoms can change the masses markedly.", "Spin–orbit coupling splits a degenerate valence top, and can make the holes' density-of-states mass lighter.", "The moments are held in their order, which a real crystal may have lost at 300 K. Another order, even of nearly the same energy, can halve or double a heavy mass.", "Values are capped at 50 mₑ. A heavier mass is only rough, and the interpolation's noise can make it far too light.", "Coordinates of k are in the reciprocal axes of the conventional cell.", "The remaining notes are on the crystal's structure and ground state.", "r²SCAN leaves the 4f electron of trivalent Ce at the Fermi level, which can make an insulator a metal. A partly filled 4f shell has several states in r²SCAN, and a calculation can end in one that is up to 0.1 eV per atom above the lowest.", "r²SCAN can choose the wrong magnetic order, or give one to a crystal that really has none."], "caution": "Some of these results are doubtful; see the notes after them.", "structure": {"cell": {"a": 10.198, "c": 6.165}, "sites": [["Ce", "6c", 0.1392, 0.3579, 0], ["Cu", "2a", 0, 0, 0.0661], ["Sn", "2b", "1/3", "2/3", 0.4273], ["S", "2b", "1/3", "2/3", 0.8114], ["S", "6c", 0.089, 0.5713, 0.261], ["S", "6c", 0.0998, 0.2509, 0.5462]], "relaxed_in": "r²SCAN", "starting_structure": "a calculated one from the Materials Project"}, "values": {"electron_mass_mₑ": 13, "electron_masses_by_direction_mₑ": {"in the ab plane": 27, "along c": 6.1}, "electron_density_of_states_mass_mₑ": 7.0, "effective_density_of_conduction_states_at_300_K_per_cm3": 4.6e+20, "conduction_bottom_at": "near k = (0, 0, 0.33)", "distance_to_the_next_conduction_band_of_its_spin_eV": 0.0, "distance_to_the_conduction_bottom_of_the_other_spin_eV": 0.26, "hole_mass_mₑ": "over 50", "hole_density_of_states_mass_mₑ": 34, "effective_density_of_valence_states_at_300_K_per_cm3": 4.9e+21, "valence_top_at": "Γ", "distance_to_the_next_valence_band_of_its_spin_eV": 0.0, "distance_to_the_valence_top_of_the_other_spin_eV": 0.95}, "ground_state": {"method": "r²SCAN", "program": "dft", "energy_above_hull_meV_per_atom": 0, "magnetic_order": "ferromagnetic", "kind_of_order_is_decided_in_this_method": false}, "notes_on_the_results": {"notes": ["The valence band comes within 0.02 eV of its top at a point near k = (0, 0, 0.33) too.", "Holes, whose edge lies at Γ: 240 mₑ in all directions. Their band comes within 0.02 eV of that edge at a point near k = (0, 0, 0.33), where the gap counts as direct. Their density-of-states mass, that of one band with both spins which would hold as many carriers as all their valleys do, is 33.8 mₑ. Two bands of one spin meet at the edge. The other spin's edge lies about 0.95 eV lower.", "The gap of these bands, 0.85 eV, is well under HSE06's, 2.77, so their edges may be other states than the real ones, or have other shapes.", "The conduction band may be cerium's 4f, which r²SCAN misplaces.", "The interpolation failed our checks on a uniform k-mesh of 112 points, so these masses are from one of 360, with any finer points near the band edges.", "The remaining notes are on the crystal's structure and ground state.", "The magnetic order is undecided, since the lowest states are too close to rank with confidence.", "Beside the open 4f shell of trivalent Ce, the gap in r²SCAN usually opens at the 4f levels, and one of this size was typically a third of HSE06's in our tests."], "on_the_method": {"known_error": "We have no test on magnets or on bands as narrow as its electrons' and holes', whose masses depend strongly on the functional, and whose real carriers often hop as small polarons."}}, "run_times": {"this_property": ["r²SCAN single point with band energies, 11 runs (24 atoms, 96 k-points, spin-polarised): from 13 min (bands at 1 k-point) to 28 min (bands at 320 k-points) on 16 vCPUs (AMD EPYC), summing to 3.6 h.", "BoltzTraP2, band interpolation and Boltzmann transport, 2 runs (24 atoms, 26 bands): 6 s (33 irreducible k-points) and 58 s (462 irreducible k-points) on 4 vCPUs.", "Together these used 58 vCPU-hours."]}}